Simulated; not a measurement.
{"formula": "SrRuGa3", "space_group": "C2/m", "property": "orbital make-up of the electronic states", "method": {"name": "r²SCAN, with Löwdin's projections of the states", "program": "our DFT code", "known_error": "In our tests on 61 crystals, our DFT code and VASP agreed within 0.05 eV on a centre and 1 point on a share nine times in ten, but another choice of orbitals often changes a share by 10 to 60% of itself, and typically moves a centre by 0.1 eV, or by 0.3 for an early metal's d and 0.7 for a metal's p."}, "notes": ["Our DFT code projects the states on free atoms' orbitals, made orthogonal by Löwdin's method, and our own script averages over energy, so counts and shares are approximate.", "A shell's centre is the mean energy of the middle 80% of its filled states, over all its element's atoms, and its marks are the means around their 10% and 90% points. Its count includes its share of the bonds, so a formally empty shell has one too.", "Energies are from the Fermi level, and states are counted down to −12 eV, or −17 for Ga 4s and Ga 4p. A shell may have gaps between its marks, so its centre is a mean and needn't be a level. Weight in a distant band can pull a mark far out, and the centre too.", "Densities of states are of both spins, and are converged to about 5%, except beside narrow peaks and in dips. Those at the Fermi level are averaged over about 0.1 eV, so beside a steep edge they take in its tail.", "The rest of the states lies in shells that aren't named, such as most elements' outer s, or in no orbital, as between the atoms. Most metals' empty p shells aren't projected on, so their neighbours' counts and shares take in part of that weight.", "The empty d shell of Sr is projected on for the shares, and not for the counts.", "The d shell of Sr is wide enough to take in part of the neighbours' states, so its weight at the Fermi level can be too high."], "caution": "The crystal's structure or ground state is in some doubt; see the notes after the results.", "structure": {"cell": {"a": 12.354, "b": 6.466, "c": 5.055, "beta": 89.67}, "sites": [["Sr", "4i", 0.1529, 0, 0.4883], ["Ru", "4i", 0.3849, 0, 0.8584], ["Ga", "4e", 0.25, 0.25, 0], ["Ga", "4g", 0, 0.1869, 0], ["Ga", "4i", 0.4168, 0, 0.3585]], "relaxed_in": "r²SCAN", "starting_structure": "a calculated one from the Alexandria database"}, "values": {"filled_shells": {"Ru 4d": {"electrons_per_atom": 7.5, "centre_eV": -2.56, "lower_mark_eV": -4.8, "upper_mark_eV": -1.1}, "Ga 4s": {"electrons_per_atom": 1.2, "centre_eV": -6.63, "lower_mark_eV": -9.1, "upper_mark_eV": -3.1}, "Ga 4p": {"electrons_per_atom": 2.2, "centre_eV": -3.06, "lower_mark_eV": -7.3, "upper_mark_eV": -0.7}}, "states_at_the_fermi_level_per_eV_per_atom": 0.073, "mean_states_per_eV_per_atom_in_ranges_from_the_fermi_level": {"−1.5 to 0 eV": 0.44, "−0.3 to 0 eV": 0.11, "0 to 0.3 eV": 0.12, "0 to 1.5 eV": 0.49}, "shares_at_the_fermi_level_percent": {"Ga 4p": 42, "Ru 4d": 28, "Sr 4d": 25, "Ga 4s": 3, "the rest": 2}, "states_at_the_fermi_level_per_eV_per_atom_of_its_element": {"Sr 4d": 0.093, "Ru 4d": 0.1, "Ga 4s": 0.003, "Ga 4p": 0.051}}, "ground_state": {"method": "r²SCAN", "program": "our DFT code", "energy_above_hull_meV_per_atom": 10, "magnetic_order": "none"}, "notes_on_the_results": {"notes": ["Within 1.5 eV of the Fermi level the density of states, per eV and atom and averaged over about 0.1 eV, is highest (0.82) at +0.80 eV. It stays above half of that from +0.38 to +1.48 eV. Within 1.5 eV of the Fermi level it is lowest (0.061) at −0.05 eV.", "The remaining notes are on the crystal's structure and ground state.", "The ground state's bands, in r²SCAN, touch or overlap only slightly, and that functional can close a real gap."]}, "run_times": {"this_property": ["Our DFT code, r²SCAN single point with density of states, 2 runs (10 atoms, 252 k-points, 1,872-point k-mesh for the density of states): 42 to 44 s each on 16 vCPUs (AMD EPYC).", "Of these, the runs added for the analysis of the shells (methods run: r²SCAN) used 12 vCPU-minutes.", "Of these, the runs added for the analysis of the Fermi level (methods run: r²SCAN) used 11 vCPU-minutes.", "A calculation may also rest on runs that weren't added for it."]}}